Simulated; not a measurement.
{"formula": "C12H12N6O4", "space_group": "P-1", "property": "electric field gradients and quadrupole couplings", "method": {"name": "r²SCAN+rVV10", "program": "dft", "known_error": "In our tests on 74 crystals, 83 quadrupole couplings of various elements lay typically 10% from the measured ones, and within 25% four times in five, though small ones can be far off."}, "notes": ["The gradients are for atoms at rest. Vzz is the tensor's principal value of largest size. A coupling is the size of eQVzz/h, for the isotope's tabulated quadrupole moment Q (Stone, IAEA, INDC(NDS)-0833, 2021). A site's number counts its element's sites in the structure's order.", "Our tests had no ²H, and no ¹⁴N in a molecule. Where water or a CH₃, NH₃ or NH₄ group turns, a measured coupling is an average, and can be far smaller.", "The remaining notes are on the crystal's structure and ground state.", "In a crystal of molecules, the gap in r²SCAN+rVV10 was typically 35 to 45% narrower than by G₀W₀ in our tests."], "caution": "Some of these results are doubtful; see the notes after them.", "values": {"sites": {"C1": {"Vzz_1e21_V_per_m2": 3.26, "asymmetry": 0.13}, "C2": {"Vzz_1e21_V_per_m2": 3.55, "asymmetry": 0.16}, "C3": {"Vzz_1e21_V_per_m2": 2.42, "asymmetry": 0.69}, "C4": {"Vzz_1e21_V_per_m2": 3.92, "asymmetry": 0.24}, "C5": {"Vzz_1e21_V_per_m2": 4.75, "asymmetry": 0.2}, "C6": {"Vzz_1e21_V_per_m2": -3.41, "asymmetry": 0.89}, "H1": {"Vzz_1e21_V_per_m2": 2.86, "asymmetry": 0.04, "isotope": "2H", "quadrupole_coupling_size_MHz": 0.198, "highest_NQR_line_MHz": 0.15}, "H2": {"Vzz_1e21_V_per_m2": 2.7, "asymmetry": 0.06, "isotope": "2H", "quadrupole_coupling_size_MHz": 0.186, "highest_NQR_line_MHz": 0.143}, "H3": {"Vzz_1e21_V_per_m2": 2.72, "asymmetry": 0.08, "isotope": "2H", "quadrupole_coupling_size_MHz": 0.188, "highest_NQR_line_MHz": 0.145}, "H4": {"Vzz_1e21_V_per_m2": 2.82, "asymmetry": 0.04, "isotope": "2H", "quadrupole_coupling_size_MHz": 0.195, "highest_NQR_line_MHz": 0.148}, "H5": {"Vzz_1e21_V_per_m2": 2.61, "asymmetry": 0.09, "isotope": "2H", "quadrupole_coupling_size_MHz": 0.181, "highest_NQR_line_MHz": 0.14}, "H6": {"Vzz_1e21_V_per_m2": 2.72, "asymmetry": 0.07, "isotope": "2H", "quadrupole_coupling_size_MHz": 0.188, "highest_NQR_line_MHz": 0.144}, "O1": {"Vzz_1e21_V_per_m2": 15.2, "asymmetry": 0.41, "isotope": "17O", "quadrupole_coupling_size_MHz": 9.42, "highest_NQR_line_MHz": 2.74}, "O2": {"Vzz_1e21_V_per_m2": -15.0, "asymmetry": 0.01, "isotope": "17O", "quadrupole_coupling_size_MHz": 9.26, "highest_NQR_line_MHz": 2.78}, "N1": {"Vzz_1e21_V_per_m2": 4.72, "asymmetry": 0.64, "Vzz_axis": "at 86° to its shortest bond (to N)", "isotope": "14N", "quadrupole_coupling_size_MHz": 2.33, "highest_NQR_line_MHz": 2.13}, "N2": {"Vzz_1e21_V_per_m2": 1.53, "asymmetry": 0.94, "Vzz_axis": "at 61° to its shortest bond (to N)", "isotope": "14N", "quadrupole_coupling_size_MHz": 0.755, "highest_NQR_line_MHz": 0.744}, "N3": {"Vzz_1e21_V_per_m2": 9.56, "asymmetry": 0.4, "Vzz_axis": "at 16° to its shortest bond (to N)", "isotope": "14N", "quadrupole_coupling_size_MHz": 4.73, "highest_NQR_line_MHz": 4.01}}}, "structure": {"cell": {"a": 4.965, "b": 5.474, "c": 12.131, "alpha": 86.59, "beta": 85.3, "gamma": 84.06}, "sites": [["C", "2i", 0.0387, 0.1645, 0.0795], ["C", "2i", 0.1577, 0.7747, 0.9948], ["C", "2i", 0.1966, 0.9382, 0.0748], ["C", "2i", 0.3301, 0.8047, 0.6383], ["C", "2i", 0.3644, 0.0303, 0.6984], ["C", "2i", 0.4054, 0.8611, 0.154], ["H", "2i", 0.0703, 0.2927, 0.1408], ["H", "2i", 0.1663, 0.8508, 0.5836], ["H", "2i", 0.1752, 0.0937, 0.7445], ["H", "2i", 0.2825, 0.6009, 0.9906], ["H", "2i", 0.2812, 0.6522, 0.6962], ["H", "2i", 0.4246, 0.1778, 0.6403], ["O", "2i", 0.428, 0.0336, 0.2259], ["O", "2i", 0.4587, 0.3366, 0.845], ["N", "2i", 0.121, 0.6083, 0.3837], ["N", "2i", 0.2749, 0.4452, 0.402], ["N", "2i", 0.4225, 0.2677, 0.4338]], "relaxed_in": "r²SCAN+rVV10", "starting_structure": "a measured one from the Crystallography Open Database"}, "ground_state": {"method": "r²SCAN+rVV10", "program": "dft", "energy_above_hull_meV_per_atom": 345, "magnetic_order": "none"}, "notes_on_the_results": {"notes": ["By Löwdin's projections, N1's p orbital along the axis of Vzz holds 1.04 electrons, and the two across it 1.26 each on average; N2's p orbital along the axis of Vzz holds 1.16 electrons, and the two across it 1.17 each on average; N3's p orbital along the axis of Vzz holds 1.00 electrons, and the two across it 1.42 each on average. These counts move charge from anions to cations, so they compare only between sites with like neighbours, and to about 0.03 electron. In our tests such counts followed large changes of a gradient, but not always those of about 10%.", "Where the asymmetry is near 1, Vzz's sign and axis say little.", "The remaining notes are on the crystal's structure and ground state.", "Its volume ends 9% smaller and its cell's a ends 6% shorter than in the measured structure from which it began. The calculation leaves out thermal and zero-point expansion."]}, "run_times": {"this_property": ["r²SCAN+rVV10 single point with electric field gradients (34 atoms, 128 k-points): 13 s on 16 vCPUs (AMD EPYC).", "r²SCAN+rVV10 single point (34 atoms, 128 k-points): 19 s on 16 vCPUs (AMD EPYC).", "Together these used 8.5 vCPU-minutes."]}}